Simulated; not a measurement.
{"formula": "MgAmSi2O6", "space_group": "C2/c", "property": "magnetic ground state among collinear orders", "method": {"name": "r²SCAN", "program": "dft", "known_error": "On compounds of Ce, Yb and the actinides in our tests, it told rightly whether a magnet has a net moment or is an antiferromagnet in 29 of 41, and gave moments to 30 of 43 that have no magnetic order."}, "notes": ["The moments are spins alone, and a site's is that within a sphere whose radius is about 0.4 of its atom's shortest bond.", "The values with spin–orbit coupling rest on a further run, with no atom moved and the spins started along c. All the others leave it out.", "Nearly all the compounds of Am from which the hull is built are copies of like elements' compounds, so a missing competing phase is likelier than usual.", "A partly filled 5f shell has several states in r²SCAN, and a calculation can end in one that is up to 0.1 eV per atom above the lowest, with another gap and another ranking of the magnetic orders. In our tests against measurement, r²SCAN bound trivalent americium too weakly, by about 0.8 eV for each Am atom, and tetravalent by 0.4. So it can make americium divalent where it really isn't.", "The moments on americium are the spins alone, without the orbital moment. In trivalent americium, the usual kind, the orbital moment cancels the spin, so americium may really have no moment.", "r²SCAN puts the filled 5f levels of americium too high and the empty ones too low, so the real gap may be much wider than r²SCAN's, as it was by 1.5 to 2 eV in our tests of three dioxides.", "The ground state's band edges weren't searched for again with spin–orbit coupling, so its gap with that may be too wide. The ground state's two gaps alone don't show whether spin–orbit coupling has inverted the bands.", "With spin–orbit coupling a gap in r²SCAN is usually too narrow, unless the bands are inverted, so it needn't be nearer the real one than the gap without."], "caution": "Some of these results are doubtful; see the notes after them.", "structure": {"cell": {"a": 9.877, "b": 9.21, "c": 5.312, "beta": 104.71}, "sites": [["Mg", "4e", 0, 0.0927, 0.25], ["Am", "4e", 0, 0.6934, 0.25], ["Si", "8f", 0.2191, 0.4087, 0.2887], ["O", "8f", 0.1133, 0.0792, 0.6346], ["O", "8f", 0.1456, 0.2551, 0.2125], ["O", "8f", 0.1576, 0.4861, 0.5224]], "relaxed_in": "r²SCAN", "starting_structure": "a guess, made by putting other elements into another crystal's structure, with its cell estimated from like compounds, by learned potentials and a fit to DFT's volumes"}, "values": {"magnetic_order": "antiferromagnetic", "kind_of_order_is_decided_in_this_method": false, "net_moment_μB_per_formula_unit": 0.0, "site_moments_μB": {"Am": [6.3, -6.3]}, "with_spin_orbit": {"sizes_of_spin_moments_μB": {"Am": 6.13}}, "without_it_on_the_same_k_points": {"sizes_of_spin_moments_μB": {"Am": 6.3}}, "list_of_orders": [{"order": "the ground state's order (spins opposed in all of the Am–Am pairs at 4.44 Å, none at 5.09 Å and all at 6.75 Å)", "energy_meV_per_magnetic_atom": -0.9}, {"order": "spins opposed in all of the Am–Am pairs at 4.44 Å, half at 5.09 Å and half at 6.75 Å", "energy_meV_per_magnetic_atom": -0.5}, {"order": "spins opposed in all of the Am–Am pairs at 4.44 Å, all at 5.09 Å and none at 6.75 Å", "energy_meV_per_magnetic_atom": -0.2}, {"order": "parallel spins", "energy_meV_per_magnetic_atom": 0}]}, "ground_state": {"method": "r²SCAN", "program": "dft", "energy_above_hull_meV_per_atom": 28}, "notes_on_the_results": {"notes": ["By their coarse meshes of k-points, the list's energies can be several meV off.", "The lowest orders that were compared lie within 1 meV per magnetic atom of each other, so in this method the crystal would order only below about 10 K, if at all, unless other pairs of spins couple more strongly.", "The magnetic order is undecided, since the lowest states are too close to rank with confidence. One of them has a net moment of 7.0 μB per formula unit, and the values are for another. Spins are opposed in all of the Am–Am pairs at 4.44 Å and in none at 5.09 Å. The spins form alternating (1 0 −1) layers, 2.5 Å apart.", "This is the lowest state found from ten collinear starts. The list's distances and energies, per Am, are from rougher runs with fewer k-points, on the structure relaxed from parallel spins. With the full k-points, and relaxed only where that promised a gain, this state lies 0.9 meV per Am below parallel spins. Relaxing this order promised next to no gain, so its structure is the one to which the parallel start relaxed. The gap depends on the order: in r²SCAN and on the same k-points, another state, with a net moment of 7.0 μB per formula unit, has a gap that is 0.16 eV narrower. The list leaves out further states, from 0.0 up."]}}